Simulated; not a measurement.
{"formula": "Y2HfZrAs4", "space_group": "P2/m", "property": "optical response and colour of a metal", "method": {"name": "r²SCAN", "program": "dft", "known_error": "In our tests on 21 metals, its reflectance near 633 nm missed the measured one by 4 percentage points in the median, but by 19 to 28 in copper, TiN and AuAl₂, and in an earlier test by 38 in VN."}, "notes": ["The spectrum is that of independent particles, without local fields or spin–orbit coupling. The free electrons' damping isn't calculated, but taken as 0.1 eV. The transitions between bands are smeared by 0.1 eV, and their lifetimes, which would smooth peaks and dips, are left out.", "A reflectance is a flat surface's at normal incidence, and the colour is that of its mirror reflection in daylight. They and ε are means over polarisations. The film is free-standing and has that mean ε, and the sunlight is AM1.5G. The sphere is far smaller than the wavelength, and a value for a range is a mean over photon energy.", "The lowest plasmon is taken as the first energy at which ε₁ rises through zero with an ε₂ under 2, or under 5 if that zero is sharp. The strongest peak of energy loss can lie far higher. Over 8 eV ε₁ often grazes zero, so the plasmon can be many eV wide, and another zero could have counted. Its energy hasn't been tested against measurement."], "values": {"unscreened_plasma_energy_of_free_electrons_eV": 4.65, "least_unscreened_plasma_energy_over_polarisations_eV": 4.44, "polarisation_of_plasmon_and_onset": "none, as they are those of the mean ε", "lowest_plasmon_eV": 17.68, "interband_onset_eV": null, "reflectance_percent": {"450 nm": 38, "550 nm": 34, "633 nm": 32, "650 nm": 32}, "permittivity_at_633_nm": {"ε1": 6.4, "ε2": 8.0}, "interband_ε2": {"0.5 eV": 11, "0.75 eV": 9.6, "1 eV": 7.6, "1.25 eV": 6.0, "1.5 eV": 6.2, "2 eV": 7.9, "3 eV": 10, "5 eV": 12}, "colour_CIELAB": {"L*": 65, "a*": -1, "b*": -4, "C*": 5}, "sunlight_absorbed_by_an_opaque_piece_percent": 55, "daylight_through_a_10_nm_film_percent": 42, "width_of_hyperbolic_range_eV": 0.0, "absorption_of_a_small_sphere_in_water_um2_per_um3": {"400 to 700 nm": 13, "700 to 1350 nm": 13}, "mean_interband_ε2_from_800_to_2500_nm": 7.7}, "structure": {"cell": {"a": 6.845, "b": 3.951, "c": 6.907, "beta": 109.25}, "sites": [["Y", "1a", 0, 0, 0], ["Y", "1e", 0.5, 0.5, 0], ["Hf", "1f", 0, 0.5, 0.5], ["Zr", "1g", 0.5, 0, 0.5], ["As", "2m", 0.2424, 0, 0.7334], ["As", "2n", 0.2529, 0.5, 0.265]], "relaxed_in": "r²SCAN", "starting_structure": "a calculated one from the Alexandria database"}, "ground_state": {"method": "r²SCAN", "program": "dft", "energy_above_hull_meV_per_atom": 22, "magnetic_order": "none"}, "notes_on_the_results": {"notes": ["The free electrons' plasma energy is 4.65 eV (4.8 along a, 4.7 along b and 4.4 perpendicular to the ab plane). The mean ε₁ first rises through zero at 1.38 eV, but with an ε₂ of 6.7 that is too damped to count as a plasmon. The lowest zero that is sharp, or has little loss, is the plasmon at 17.68 eV.", "Up to 8 eV, the mean ε₂ of the transitions between bands has a local peak of 12 at 4.9 eV. It is already over 1 at 0.3 eV, the lowest energy that is looked at, so no onset is given. A clear window, in which it stays under 1 just above the plasmon, is looked for only where the plasmon lies under 5 eV.", "Between 0.5 and 5 eV, a small sphere of it in water absorbs with its most prominent peak at 1.28 eV, where its cross-section for each volume is 19 μm² per μm³ and ε is −2.8 + 6.4i for the polarisation that absorbs most. By 5 eV that cross-section has risen further, to 40. The sphere's plasmon needs ε₁ near −3.5 and a small ε₂.", "From 5.09 eV to 5.19 eV, ε₁ is negative for one polarisation and positive for another. But to count as hyperbolic it has to be larger in size than ε₂ in both, and no such range is 0.05 eV wide. Within that stretch it comes nearest at 5.11 eV, where ε is −0.28 + 11i along c and 0.24 + 11i along b."]}, "run_times": {"this_property": ["r²SCAN single point with independent-particle optics (8 atoms, 336 k-points, 168-point k-mesh for the optics, 132 bands, k·p interpolation between the k-points): 2.5 min on 4 vCPUs (AMD EPYC)."]}}